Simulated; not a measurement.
{"formula": "BaAuGa", "space_group": "P2_13", "property": "Seebeck coefficient against doping and temperature", "of": {"carriers": "holes"}, "method": {"name": "Boltzmann equation at a constant relaxation time, on r²SCAN's bands with spin–orbit coupling", "program": "The DFT code and BoltzTraP2 26.3.1", "known_error": "In our tests on six undoped semimetals at 300 K, it had the wrong sign in four, and missed the measured coefficients by 9 to 177 μV/K. In later tests with the DFT code on ScAs and WSi₂, whose bands overlap by over 1 eV, it had the right signs, and missed their small coefficients by up to 7 μV/K. Our only test on a doped crystal whose bands overlap by over 0.1 eV in r²SCAN was Cu₃SbSe₄, which is really a semiconductor, and there it missed measured coefficients by up to 340 μV/K."}, "notes": ["BoltzTraP2 interpolated the bands from 572 k-points that symmetry leaves distinct, and misses further points near the edges by about 2 meV.", "Each mass is that of one parabolic band with as many holes and the same conductivity or Seebeck coefficient. Those are of the holes alone, and count the undoped crystal's own among them.", "While one sign of carrier conducts, the coefficient depends on how the relaxation time changes with energy, and not on its length. The second set of values has scattering in proportion to the density of states, which in doped crystals missed measurements by more, nearly always falling short, and sometimes had the wrong sign. Among undoped semimetals it had the measured sign in CoSi, NbP, NbAs, TaAs and ScAs, but on r²SCAN's bands not in Fe₂VAl.", "Doping only moves the Fermi level in the static crystal's bands, which is crude at 10²¹ per cm³. Phonon drag and polarons are left out, and whether the crystal can be so doped or so heated isn't calculated."], "caution": "Some of these results are doubtful; see the notes after them.", "structure": {"cell": {"a": 6.969}, "sites": [["Ba", "4a", 0.1133, 0.1133, 0.1133], ["Au", "4a", 0.8359, 0.8359, 0.8359], ["Ga", "4a", 0.4119, 0.4119, 0.4119]], "relaxed_in": "r²SCAN", "starting_structure": "a calculated one from the Materials Cloud three-dimensional crystals database, as copied in the data set Massive Atomic Diversity"}, "values": {"net_doping_per_cm3": [1e+18, 1e+19, 1e+20, 1e+21], "seebeck_coefficient_microvolt_per_K": {"300 K": [13, 13, 13, 18], "600 K": [24, 25, 26, 34], "900 K": [33, 33, 34, 43]}, "seebeck_coefficient_with_scattering_by_density_of_states_microvolt_per_K": {"300 K": [-7, -8, -8, -13], "600 K": [-14, -14, -15, -20], "900 K": [-15, -15, -16, -22]}, "conductivity_over_relaxation_time_1e18_per_ohm_m_s": {"300 K": [68, 68, 69, 84], "600 K": [69, 69, 70, 85], "900 K": [71, 72, 73, 85]}, "undoped_seebeck_coefficient_microvolt_per_K": {"300 K": 13, "600 K": 24, "900 K": 32}, "undoped_seebeck_coefficient_with_scattering_by_density_of_states_microvolt_per_K": {"300 K": -7, "600 K": -14, "900 K": -15}, "undoped_conductivity_over_relaxation_time_1e18_per_ohm_m_s": {"300 K": 68, "600 K": 69, "900 K": 71}, "undoped_carriers_of_each_sign_per_cm3": {"300 K": 6.9e+20, "600 K": 7.4e+20, "900 K": 8.3e+20}, "fermi_level_below_the_valence_band_top_eV": {"300 K": [0.41, 0.41, 0.42, 0.51], "600 K": [0.4, 0.4, 0.41, 0.5], "900 K": [0.39, 0.39, 0.4, 0.48]}, "conductivity_mass_in_electron_masses": {"300 K": [0.46, 0.46, 0.46, 0.54], "600 K": [0.49, 0.49, 0.49, 0.58], "900 K": [0.54, 0.55, 0.55, 0.64]}, "seebeck_mass_in_electron_masses": {"300 K": [1.1, 1.1, 1.1, 1.4], "600 K": [1.1, 1.1, 1.1, 1.4], "900 K": [1.2, 1.2, 1.2, 1.3]}, "highest_power_factor_over_relaxation_time_1e10_W_per_m_K2_s": {"300 K": 2.9, "600 K": 9.8, "900 K": 15}, "doping_at_that_power_factor_per_cm3": {"300 K": 1e+21, "600 K": 1e+21, "900 K": 1e+21}, "seebeck_coefficient_at_that_power_factor_microvolt_per_K": {"300 K": 18, "600 K": 34, "900 K": 43}, "overlap_of_these_bands_eV": 0.68}, "ground_state": {"method": "r²SCAN", "program": "dft", "energy_above_hull_meV_per_atom": 0, "magnetic_order": "none"}, "notes_on_the_results": {"notes": ["The undoped crystal's own electrons and holes change the coefficient by 10 μV/K or more up to 10²¹ per cm³ at 300 K, up to 10²¹ at 600 K and up to 10²¹ at 900 K, and the second set's often at heavier doping and lower temperature too. Those values hang on the overlap, and on giving electrons and holes the same relaxation time. r²SCAN can close a real gap. HSE06 gives these bands no gap.", "The bands have an overlap of 0.68 eV, against an overlap of 0.64 eV without spin–orbit coupling. A narrow gap or an overlap can change much with the method, and these results with it.", "Within 0.3 eV of their top, the valence bands have maxima at R (one valley), at a point near k = (0.5, 0.5, 0.43) (one valley, 0.19 eV lower) and at R (one valley, shared by 3 bands of one spin, 0.24 eV lower). Here k is in the reciprocal axes of the conventional cell. Valleys with a barrier of under 15 meV between them count as one. Where the coupling parts the spins, a valley that is named for a point may lie beside it.", "If the real crystal has a gap, even HSE06 may leave it too narrow or closed, since the structure was relaxed without one, which can move the bonds that set it.", "The undoped values hang on the overlap, and the coefficient above all on the assumption that electrons and holes have the same relaxation time. At 300, 600 and 900 K the two sets disagree even in its sign, so the bands alone don't settle it.", "The highest power factor is sought among the dopings of 10¹⁷ to 10²¹ per cm³ that give the coefficient the carriers' own sign, and leave the Fermi level within 0.5 eV of the overlap. At 300, 600 and 900 K it is still rising at one of those limits. At 300, 600 and 900 K its coefficient is under 100 μV/K in size, so the carriers' own conduction of heat would leave a poor thermoelectric."]}, "run_times": {"this_property": ["r²SCAN+SOC single point with band energies, 6 runs (12 atoms, 250 k-points): from 37 s (bands at 12 k-points) to 2.7 min (bands at 134 k-points) on 16 vCPUs (AMD EPYC), summing to 12 min.", "BoltzTraP2, band interpolation and Boltzmann transport (12 atoms, 26 bands, 572 irreducible k-points): 9 s on 4 vCPUs (AMD EPYC).", "BoltzTraP2, band interpolation and search for valleys (12 atoms, 26 bands, 572 irreducible k-points): 7 s on 4 vCPUs (AMD EPYC).", "Together these used 3.3 vCPU-hours."]}}